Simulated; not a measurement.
{"formula": "BaMgPt", "space_group": "Pnma", "property": "optical response and colour of a metal", "method": {"name": "r²SCAN", "program": "dft", "known_error": "In our tests on 21 metals, its reflectance near 633 nm missed the measured one by 4 percentage points in the median, but by 19 to 28 in copper, TiN and AuAl₂, and in an earlier test by 38 in VN."}, "notes": ["The spectrum is that of independent particles, without local fields or spin–orbit coupling. The free electrons' damping isn't calculated, but taken as 0.1 eV. The transitions between bands are smeared by 0.1 eV, and their lifetimes, which would smooth peaks and dips, are left out.", "A reflectance is a flat surface's at normal incidence, and the colour is that of its mirror reflection in daylight. They and ε are means over polarisations. The film is free-standing and has that mean ε, and the sunlight is AM1.5G. The sphere is far smaller than the wavelength, and a value for a range is a mean over photon energy. The dip is the lowest clear local minimum from 390 to 750 nm, and its place is only rough.", "The lowest plasmon is taken as the first energy at which ε₁ rises through zero with an ε₂ under 2, or under 5 if that zero is sharp. The strongest peak of energy loss can lie far higher."], "values": {"unscreened_plasma_energy_of_free_electrons_eV": 3.16, "least_unscreened_plasma_energy_over_polarisations_eV": 2.9, "polarisation_of_plasmon_and_onset": "along b", "lowest_plasmon_eV": 7.11, "interband_onset_eV": null, "reflectance_percent": {"450 nm": 34, "550 nm": 50, "633 nm": 58, "650 nm": 59}, "permittivity_at_633_nm": {"ε1": -5.9, "ε2": 11}, "dip_in_reflectance": {"wavelength_nm": 460, "reflectance_percent": 34}, "interband_ε2": {"0.5 eV": 42, "0.75 eV": 43, "1 eV": 37, "1.25 eV": 31, "1.5 eV": 21, "2 eV": 11, "3 eV": 9.6, "5 eV": 4.3}, "plasmonic_quality_−ε1/ε2_at_633_nm": 0.53, "colour_CIELAB": {"L*": 76, "a*": 2, "b*": 17, "C*": 17}, "sunlight_absorbed_by_an_opaque_piece_percent": 43, "daylight_through_a_10_nm_film_percent": 43, "width_of_hyperbolic_range_eV": 0.0, "absorption_of_a_small_sphere_in_water_um2_per_um3": {"400 to 700 nm": 26, "700 to 1350 nm": 5.7}, "mean_interband_ε2_from_800_to_2500_nm": 35}, "structure": {"cell": {"a": 7.826, "b": 4.483, "c": 9.167}, "sites": [["Ba", "4c", 0.0306, 0.25, 0.1782], ["Mg", "4c", 0.1275, 0.25, 0.5507], ["Pt", "4c", 0.2874, 0.25, 0.8927]], "relaxed_in": "r²SCAN", "starting_structure": "a calculated one from the Open Quantum Materials Database"}, "ground_state": {"method": "r²SCAN", "program": "dft", "energy_above_hull_meV_per_atom": 29, "magnetic_order": "none"}, "notes_on_the_results": {"notes": ["The free electrons' plasma energy is 3.16 eV (2.9 along a, 3.5 along b and 3.0 along c). The plasmon is given for light polarised along b, where the crystal conducts best. That polarisation's ε₁ first rises through zero at 0.84 eV, but with an ε₂ of 33 that is too damped to count as a plasmon. The lowest zero that is sharp, or has little loss, is the plasmon at 7.11 eV. By axis, the lowest plasmons are: 7.38 eV (a zero at 0.45 eV is too damped) along a, 7.11 eV (a zero at 0.84 eV is too damped) along b and none under 8 eV (a zero at 0.37 eV is too damped) along c.", "Up to 8 eV, the mean ε₂ of the transitions between bands has local peaks of 44 at 0.6 eV and 9.9 at 3.1 eV. For light polarised along b, the ε₂ of the transitions between bands is already over 1 at 0.3 eV, the lowest energy that is looked at, so no onset is given. A clear window, in which it stays under 1 just above the plasmon, is looked for only where the plasmon lies under 5 eV.", "At 633 nm, depending on the polarisation, it reflects 55% along a, 57% along b and 62% along c, a contrast of 8 points by the unrounded values.", "Between 0.5 and 5 eV, a small sphere of it in water absorbs with its most prominent peak at 2.50 eV, where its cross-section for each volume is 36 μm² per μm³ and ε is −2.1 + 5.6i for the polarisation that absorbs most. By 5 eV that cross-section has risen further, to 99. The sphere's plasmon needs ε₁ near −3.5 and a small ε₂.", "From 0.37 eV to 1.23 eV, ε₁ is negative for one polarisation and positive for another, and that is the widest of several such stretches. But to count as hyperbolic it has to be larger in size than ε₂ in both, and no such range is 0.05 eV wide. Within that stretch it comes nearest at 0.56 eV, where ε is 10 + 38i along a, −12 + 46i along b and 12 + 63i along c.", "The remaining notes are on the crystal's structure and ground state.", "The crystal lies 29 meV per atom above another structure of this formula, one from OQMD in space group P4/nmm."]}, "run_times": {"this_property": ["r²SCAN single point with independent-particle optics (12 atoms, 200 k-points, 100-point k-mesh for the optics, 207 bands, k·p interpolation between the k-points): 2.6 min on 4 vCPUs (AMD EPYC)."]}}